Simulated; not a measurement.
{"formula": "Rb2PdPoO6", "space_group": "P-3m1", "property": "spin–orbit splittings at the band edges", "method": {"name": "r²SCAN with spin–orbit coupling", "program": "dft", "known_error": "In our tests on 11 semiconductors with no atom heavier than tellurium, r²SCAN's split-off energies were typically 5% under the measured ones (in Carrier and Wei, arXiv:cond-mat/0403409), while its gaps are usually too narrow, and its spin splittings have had only one test against measurement (Sakano et al., arXiv:1205.3005)."}, "notes": ["The bands, and so the gap, were made self-consistent with spin–orbit coupling, with no atom moved.", "The crystal has an inversion, which with time reversal keeps every level twofold, so no band's spins are split.", "The remaining notes are on the crystal's structure and ground state.", "Nearly all the compounds of Po from which the hull is built are copies of like elements' compounds, so a missing competing phase is likelier than usual.", "In our tests on compounds of Rh, Ir, Pd, Pt or Au with oxygen or a halogen, the gap in r²SCAN was typically 30 to 50% narrower than HSE06's, which may itself be too wide."], "values": {"r²SCAN_gap_without_the_coupling_eV": 2.07, "r²SCAN_gap_with_the_coupling_eV": 2.09, "valence_top_at": "M", "conduction_bottom_at": "Γ", "valence_spin_splitting_meV": 0, "valence_spin_splitting_coefficient_α_eV_Å": 0, "conduction_spin_splitting_meV": 0, "conduction_spin_splitting_coefficient_α_eV_Å": 0}, "structure": {"cell": {"a": 6.184, "c": 5.535}, "sites": [["Rb", "2d", "1/3", "2/3", 0.1543], ["Pd", "1a", 0, 0, 0], ["Po", "1b", 0, 0, 0.5], ["O", "6i", 0.1411, 0.8589, 0.7586]], "relaxed_in": "r²SCAN", "starting_structure": "a guess, made by putting other elements into another crystal's structure, with its cell estimated from like compounds, by learned potentials and a fit to DFT's volumes"}, "ground_state": {"method": "r²SCAN", "program": "dft", "energy_above_hull_meV_per_atom": 32, "magnetic_order": "none"}, "notes_on_the_results": {"notes": ["Without the coupling, the valence edge at M has three levels within 194 meV. With it, the second pair of levels there lies 158 meV lower than the first, and the third 218 meV lower. The closest fit to one threefold level has a split-off energy of 84 meV, with the reverse of the coupling's sign in p orbitals. That doesn't count as a value, since unrelated levels can fit an energy so far under their spread by chance.", "Without the coupling, the conduction edge isn't a threefold level that lies clear of the other bands, so it gets no split-off energy."]}, "run_times": {"this_property": ["r²SCAN+SOC single point with band energies (10 atoms, 4×4×4 k-mesh, with a search for the band edges over many further k-points): 79 s on 16 vCPUs (Intel Xeon)."]}}